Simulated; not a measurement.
{"formula": "CaYCr2O8", "space_group": "F222", "property": "relaxed structure and formation energy", "method": {"name": "r²SCAN+U (U = 1 eV on Cr)", "program": "dft", "known_error": "On oxides and halides with a U in our tests, it missed measured formation enthalpies by 0.03 eV per atom and volumes by 1% on average. Its competing phases and elements may have used any of our builds. Put on one zero, their energies agreed within 0.13 meV per atom in nine of ten, but about one magnetic run in fifty ended in another state."}, "notes": ["A learned potential took the relaxation's first steps, and DFT finished it. No distortion of lower symmetry was looked for, except any that an order of spins or orbitals brings, so the crystal may be unstable against one.", "The hull is built from a list of measured and predicted phases of these elements, in the same method. Most of those were relaxed by a learned potential and then loosely by DFT, which in a few left the potential's cell as it was.", "The energies of the metals with a U, and of O₂, F₂ and Cl₂, each have a shift that is fitted to measured formation enthalpies.", "A label such as Cr1 counts that element's sites, in the structure's order.", "The formation energy is relative to fcc Ca, hcp Y (ferromagnetic in r²SCAN, unlike the real metal; the moments lower that metal by about 40 meV per Y atom), Cr's fitted energy and O₂'s fitted energy.", "Our list of phases has no other structure of this formula, so none was compared.", "r²SCAN+U can choose the wrong magnetic order, or give one to a crystal that really has none.", "With a U, an order of the d orbitals can distort a crystal far more than it really does."], "caution": "Some of these results are doubtful; see the notes after them.", "structure": {"cell": {"a": 6.251, "b": 10.078, "c": 10.126}, "sites": [["Ca", "4a", 0, 0, 0], ["Y", "4d", 0.25, 0.25, 0.75], ["Cr", "4b", 0, 0, 0.5], ["Cr", "4c", 0.25, 0.25, 0.25], ["O", "16k", 0.0854, 0.161, 0.1602], ["O", "16k", 0.1662, 0.0911, 0.596]], "relaxed_in": "r²SCAN+U (U = 1 eV on Cr)", "before_relaxation": {"source": "a calculated one from the Alexandria database", "space_group": "I-4m2", "cell": {"a": 7.252, "c": 6.323}, "sites": [["Ca", "2a", 0, 0, 0], ["Y", "2c", 0, 0.5, 0.25], ["Cr", "2b", 0, 0, 0.5], ["Cr", "2d", 0, 0.5, 0.75], ["O", "8i", 0.189, 0, 0.6666], ["O", "8i", 0.3212, 0, 0.0856]]}}, "values": {"formation_energy_eV_per_atom": -2.603, "energy_above_hull_meV_per_atom": 21, "band_gap_eV": 0.11, "gap_is_direct": false, "least_direct_gap_eV": 0.32, "density_g_per_cm3": 3.76, "volume_Å3_per_atom": 13.29, "magnetic_order": "ferromagnetic", "kind_of_order_is_decided_in_this_method": false, "net_moment_μB_per_formula_unit": 1.0, "dimensions_of_bonding": 3, "is_polar": false, "nearest_neighbours_Å": {"Cr–O": 1.64, "Y–O": 2.3, "Ca–O": 2.36}, "neighbours": {"Ca": "8 O (4 at 2.36 and 4 at 2.48 Å) [distorted CaO₈ triangular dodecahedron]", "Y": "8 O (4 at 2.30 and 4 at 2.45 Å)", "Cr1": "4 O at 1.69 Å [CrO₄ tetrahedron, angles 104 to 114°]", "Cr2": "4 O at 1.64 Å [CrO₄ tetrahedron, angles 102 to 114°]", "O1": "1 Cr at 1.64 Å, 1 Ca at 2.36 Å and 1 Y at 2.45 Å", "O2": "1 Cr at 1.69 Å, 1 Y at 2.30 Å and 1 Ca at 2.48 Å"}, "shortest_distances_of_other_pairs_Å": {"Ca–Cr": 3.13, "Y–Cr": 3.13, "Ca–Y": 3.9, "Cr–Cr": 3.9}, "lowest_mixture_of_other_formulas": [{"formula": "CaCrO4", "space_group": "I4_1/amd", "share_of_atoms": 0.5, "formation_energy_eV_per_atom": -2.456, "structure_is_from": "the Materials Project"}, {"formula": "YCrO4", "space_group": "I4_1/amd", "share_of_atoms": 0.5, "formation_energy_eV_per_atom": -2.792, "structure_is_from": "the Materials Project"}], "energy_above_that_mixture_meV_per_atom": 21}, "notes_on_the_results": {"notes": ["The crystal's structure is within 0.1 Å of space group I-4m2.", "The crystal's relaxation began in space group I-4m2 with 12 atoms in the primitive cell, and didn't keep that symmetry.", "Through its 8 O, Ca shares edges with 4 Y and 2 Cr, and corners with 4 Cr. Through its 8 O, Y shares edges with 4 Ca and 2 Cr, and corners with 4 Cr. Through its 4 O, Cr1 shares edges with 2 Ca, and corners with 4 Y. Through its 4 O, Cr2 shares edges with 2 Y, and corners with 4 Ca.", "The magnetic order is undecided, since the lowest states are too close to rank with confidence.", "Occupations of the d shells' natural orbitals, out of 1 for each spin, with U = 1 eV on Cr: Cr1, majority 0.92, 0.43 × 2, 0.41, 0.38 and minority 0.38, 0.37 × 2, 0.34, 0.27; Cr2, majority 0.49, 0.45, 0.44, 0.43, 0.42 and minority 0.44 × 2, 0.42, 0.41, 0.39.", "The electrons with a U may settle in several states, and this is the lowest that a search found in this cell. The orbitals with a U have less symmetry than the starting structure, and the atoms were free to follow.", "The band gap is indirect, from a point near k = (0.36, 0.02, 1) to Γ. Both edges of the gap belong to the majority spin. The least direct gap within one spin lies at the zone-boundary point k = (0, 1, 1). Here k is in the reciprocal axes of the conventional cell.", "In our tests on oxides of tetravalent or pentavalent Cr, so narrow a gap in r²SCAN with a U was typically a quarter of HSE06's. So it may be several times too narrow, though the only one that we could set against measurement was too wide."]}, "run_times": {"relaxation_and_ground_state": ["The learned potential PET-OMat, first guess at the structure, which DFT may not use (12 atoms): 15 s on 4 vCPUs (AMD EPYC).", "r²SCAN+U single point, 17 runs (12 atoms): from 8 s (32 k-points, spin-polarised, light settings) to 46 s (256 k-points, spin-polarised) on 4 vCPUs (AMD EPYC), summing to 7.0 min.", "r²SCAN+U single point, 12 runs (spin-polarised): from 18 s (24 atoms, 54 k-points, light settings) to 75 s (48 atoms, 48 k-points, light settings) on 16 vCPUs (AMD EPYC), summing to 6.9 min.", "r²SCAN+U search for the lowest filling of the orbitals, 3 runs (12 atoms, 3×3×3 k-mesh, spin-polarised, light settings): 17 s to 2.1 min each on 4 vCPUs (AMD EPYC), summing to 4.3 min.", "r²SCAN+U relaxation, 9 runs: from 11 s (12 atoms, 5×5×5 k-mesh, spin-polarised, 2 steps) to 1.7 min (48 atoms, 72 k-points, spin-polarised, 4 steps) on 16 vCPUs (AMD EPYC), summing to 5.5 min.", "r²SCAN+U single point with band energies, 3 runs (12 atoms, 240 k-points, spin-polarised): from 14 s (bands at 17 k-points) to 26 s (bands at 150 k-points) on 16 vCPUs (AMD EPYC), summing to 58 s.", "Together these used 4.3 vCPU-hours."]}}